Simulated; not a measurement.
{"material": "amorphous La₀.₉Zn₀.₁O₁.₄₅ on Ga₂AsP", "family": "amorphous insulators on silicon, germanium and other cubic channels", "design": {"channel": "Ga2AsP", "host": "La", "guest": "Zn", "share": 0.1, "nitrogen": 0}, "what": "one periodic stack of amorphous La₀.₉Zn₀.₁O₁.₄₅ and Ga₂AsP(001), with two interfaces", "formula": "Ga48La42Zn5As20O80P20", "method": "A stack is periodic, with two abrupt interfaces on Ga₂AsP(001), and has no native oxide, interlayer, hydrogen or fixed charge. Both of the channel's faces end in Ga. The insulator has just enough extra anions to take the electrons of the faces' cut bonds. The channel is an unstrained, ordered cell of eight atoms, and not a random alloy. The insulator was melted and quenched between the faces by the learned potential PET-MAD, with every mass set to 25 u, under restraints that keep the channel whole, its back bonds free of anions, the anions apart and the film unpolarised. Then r²SCAN relaxed it for up to about eight steps at one k-point, with the channel's inner planes held, and lined up the two sides by the potentials at their atoms. The insulator's edges are medians over 6 cells of the glass alone, which PET-MAD quenched and r²SCAN relaxed. They are from PBE0 with 1/ε∞ of exact exchange, in one snapshot of PET-MAD's zero-point and 300 K vibrations. The channel's edges are HSE06's at r²SCAN's lattice, with the valence edge raised as spin–orbit coupling raises r²SCAN's. The code is our DFT code, but for the channel's lattice and spin–orbit shift and the glass's ε∞, which are VASP's.", "check_against_measurements": {"summary": "This method failed its check, against internal photoemission from one group on 12 channels and photoemission from seven groups on silicon. Between channels, a change in the insulator's conduction edge over the channel's valence edge was 0.68 eV off (root mean square), where 0.5 was allowed and predicting no change gives 0.70. A change of insulator was 0.69 eV off for electrons, against 0.64, and 0.87 for holes, against 0.92. Without silica, both were about twice as far off as predicting no change. Against internal photoemission, the conduction edges of insulators other than silica lay 0.5 eV too low on silicon, on average, and 0.5 eV too high on germanium. Barriers for holes were 0.7 eV too high on average, and Al₂O₃'s and HfO₂'s on silicon 0.9 to 2.3 eV too high. Nine of the alloy channels weren't compared, SiGe among them. The channel's gap, which the barrier for electrons subtracts, is unchecked, as are the density, the permittivity and the bonds.", "properties": {}}, "caveats": ["The potential feels no long-range field, and it sets where the ions near the interface end up, and so the interface's dipole. Melting eight pairs again in r²SCAN moved their mean barriers by up to 0.7 eV, and the standard errors leave that out.", "A stack has a gap if r²SCAN gives it over 0.3 eV at its one k-point. The others are averaged in, and the mean is unsound if they are the majority.", "By our own rule, a cell is partly crystallised if its cations' strongest Bragg peak is over half a perfect crystal's. Glassy ones have 0.15 to 0.4 of it, and some lie between.", "The hybrid's gaps of these glasses can miss those of real films by about 2 eV either way. Silica's is 9.9 eV against a measured 8.9 (Afanas'ev and Stesmans, 2000)."], "this_stack": {"electron_barrier_ev": 1.376, "hole_barrier_ev": 1.953, "r2scan_gap_at_one_k_point_ev": 1.88}, "mean_of_all_stacks": {"electron_barrier_ev": 1.378, "hole_barrier_ev": 1.951, "percent_with_a_gap": 100.0}, "partly_crystallised": false, "strongest_bragg_peak_of_the_cations": 0.325, "mean_atom_of_the_channel_faces": {"bonds_to_insulator_anions": 1.938, "bonds_to_insulator_cations": 0.0, "bonds_along_the_face": 0.0, "share_with_under_four_bonds": 0.062}, "largest_force_left_ev_angstrom": 0.05, "quench_ps": 13.8, "structure_from_learned_potential": {"lattice_angstrom": [[11.115, 0.0, 0.0], [0.0, 11.115, 0.0], [0.0, 0.0, 33.528]], "sites_fractional": [["Ga", 0.0126, 0.9812, 0.4127], ["Ga", 0.2676, 0.2809, 0.4138], ["Ga", 0.9722, 0.4587, 0.4192], ["Ga", 0.2537, 0.7491, 0.4126], ["Ga", 0.5412, 0.0289, 0.4136], ["Ga", 0.7565, 0.2465, 0.4121], ["Ga", 0.5122, 0.4812, 0.417], ["Ga", 0.7752, 0.7965, 0.4162], ["P", 0.1225, 0.3796, 0.3747], ["As", 0.377, 0.1265, 0.3762], ["P", 0.132, 0.8643, 0.3709], ["As", 0.3907, 0.6246, 0.3757], ["P", 0.6324, 0.372, 0.3723], ["As", 0.8912, 0.122, 0.3733], ["P", 0.636, 0.8857, 0.3722], ["As", 0.8726, 0.6233, 0.3797], ["Ga", 0.0089, 0.2518, 0.3313], ["Ga", 0.2501, 0.002, 0.3318], ["Ga", 0.0012, 0.7416, 0.3321], ["Ga", 0.2484, 0.5055, 0.3327], ["Ga", 0.5046, 0.2501, 0.332], ["Ga", 0.7547, 0.0077, 0.3306], ["Ga", 0.5099, 0.7551, 0.3319], ["Ga", 0.7476, 0.5039, 0.3325], ["P", 0.125, 0.125, 0.2901], ["As", 0.375, 0.375, 0.2901], ["P", 0.125, 0.625, 0.2901], ["As", 0.375, 0.875, 0.2901], ["P", 0.625, 0.125, 0.2901], ["As", 0.875, 0.375, 0.2901], ["P", 0.625, 0.625, 0.2901], ["As", 0.875, 0.875, 0.2901], ["Ga", 0.0044, 0.0, 0.2486], ["Ga", 0.2456, 0.25, 0.2486], ["Ga", 0.0044, 0.5, 0.2486], ["Ga", 0.2456, 0.75, 0.2486], ["Ga", 0.5044, 0.0, 0.2486], ["Ga", 0.7456, 0.25, 0.2486], ["Ga", 0.5044, 0.5, 0.2486], ["Ga", 0.7456, 0.75, 0.2486], ["P", 0.125, 0.375, 0.2072], ["As", 0.375, 0.125, 0.2072], ["P", 0.125, 0.875, 0.2072], ["As", 0.375, 0.625, 0.2072], ["P", 0.625, 0.375, 0.2072], ["As", 0.875, 0.125, 0.2072], ["P", 0.625, 0.875, 0.2072], ["As", 0.875, 0.625, 0.2072], ["Ga", 0.0044, 0.25, 0.1658], ["Ga", 0.2456, 0.0, 0.1658], ["Ga", 0.0044, 0.75, 0.1658], ["Ga", 0.2456, 0.5, 0.1658], ["Ga", 0.5044, 0.25, 0.1658], ["Ga", 0.7456, 0.0, 0.1658], ["Ga", 0.5044, 0.75, 0.1658], ["Ga", 0.7456, 0.5, 0.1658], ["P", 0.125, 0.125, 0.1243], ["As", 0.375, 0.375, 0.1243], ["P", 0.125, 0.625, 0.1243], ["As", 0.375, 0.875, 0.1243], ["P", 0.625, 0.125, 0.1243], ["As", 0.875, 0.375, 0.1243], ["P", 0.625, 0.625, 0.1243], ["As", 0.875, 0.875, 0.1243], ["Ga", 0.0084, 0.9985, 0.0836], ["Ga", 0.2438, 0.2503, 0.0827], ["Ga", 0.0038, 0.5014, 0.081], ["Ga", 0.255, 0.7432, 0.0829], ["Ga", 0.5056, 0.9993, 0.0828], ["Ga", 0.7501, 0.2454, 0.0826], ["Ga", 0.5074, 0.5006, 0.0824], ["Ga", 0.7466, 0.7462, 0.0818], ["P", 0.1293, 0.3746, 0.0387], ["As", 0.3754, 0.1267, 0.0416], ["P", 0.1324, 0.8721, 0.044], ["As", 0.3949, 0.6333, 0.0382], ["P", 0.6281, 0.3731, 0.042], ["As", 0.8854, 0.1215, 0.0405], ["P", 0.6242, 0.8709, 0.0405], ["As", 0.8726, 0.6256, 0.0364], ["Ga", 0.9839, 0.2706, 0.9981], ["Ga", 0.2668, 0.9784, 0.0034], ["Ga", 0.0336, 0.7404, 0.0015], ["Ga", 0.2514, 0.5166, 0.0025], ["Ga", 0.5218, 0.2347, 0.0021], ["Ga", 0.7414, 0.0015, 0.0032], ["Ga", 0.4976, 0.7823, 0.9903], ["Ga", 0.7579, 0.4704, 0.997], ["O", 0.9641, 0.8874, 0.7001], ["O", 0.913, 0.0978, 0.5038], ["O", 0.6883, 0.6247, 0.5455], ["O", 0.6536, 0.1359, 0.4373], ["La", 0.0547, 0.3814, 0.667], ["O", 0.6381, 0.1243, 0.9875], ["O", 0.9695, 0.6983, 0.5176], ["O", 0.4979, 0.4152, 0.5862], ["La", 0.6146, 0.6835, 0.7692], ["O", 0.7286, 0.6771, 0.7059], ["O", 0.0273, 0.5964, 0.6796], ["O", 0.5571, 0.8771, 0.5365], ["O", 0.7903, 0.9565, 0.9524], ["Zn", 0.3029, 0.8756, 0.7207], ["La", 0.3074, 0.7247, 0.8206], ["La", 0.6293, 0.4998, 0.6584], ["La", 0.4966, 0.7416, 0.4872], ["La", 0.6985, 0.0196, 0.5002], ["La", 0.5088, 0.4639, 0.9199], ["La", 0.8182, 0.9817, 0.827], ["La", 0.0263, 0.7625, 0.6409], ["O", 0.9721, 0.6841, 0.7667], ["La", 0.9955, 0.0084, 0.9283], ["O", 0.8252, 0.7976, 0.6338], ["La", 0.801, 0.7185, 0.9363], ["O", 0.8204, 0.4153, 0.6677], ["O", 0.3737, 0.3784, 0.8736], ["O", 0.7699, 0.7998, 0.8688], ["Zn", 0.4423, 0.4427, 0.7618], ["O", 0.7, 0.1546, 0.5498], ["La", 0.1113, 0.0467, 0.6858], ["O", 0.5607, 0.5337, 0.4662], ["O", 0.7566, 0.0786, 0.6357], ["La", 0.3233, 0.5722, 0.6129], ["O", 0.3924, 0.0928, 0.6209], ["La", 0.0288, 0.274, 0.4958], ["O", 0.1979, 0.0445, 0.9582], ["O", 0.034, 0.2213, 0.9475], ["O", 0.2773, 0.1434, 0.879], ["La", 0.1501, 0.6215, 0.9145], ["O", 0.5719, 0.2949, 0.6588], ["O", 0.3222, 0.7421, 0.8894], ["La", 0.2198, 0.2454, 0.5877], ["O", 0.9717, 0.198, 0.6988], ["O", 0.3947, 0.6014, 0.5334], ["La", 0.0054, 0.9091, 0.506], ["O", 0.5732, 0.7492, 0.9421], ["O", 0.3078, 0.4781, 0.9519], ["O", 0.5126, 0.6859, 0.8294], ["O", 0.4993, 0.3049, 0.7875], ["O", 0.7025, 0.8803, 0.7708], ["O", 0.2014, 0.9626, 0.5358], ["La", 0.5564, 0.8221, 0.8772], ["La", 0.5279, 0.0018, 0.7686], ["O", 0.0181, 0.4977, 0.4707], ["La", 0.9922, 0.2504, 0.7691], ["O", 0.1173, 0.0093, 0.4539], ["O", 0.4549, 0.7948, 0.7336], ["O", 0.3098, 0.5323, 0.7816], ["La", 0.1695, 0.6142, 0.7334], ["La", 0.8896, 0.0882, 0.5837], ["O", 0.8, 0.3192, 0.7512], ["O", 0.8219, 0.9132, 0.5487], ["O", 0.7529, 0.5446, 0.7938], ["O", 0.4791, 0.2796, 0.9507], ["La", 0.7577, 0.8802, 0.6935], ["La", 0.7042, 0.341, 0.8111], ["O", 0.2011, 0.4104, 0.5275], ["O", 0.1781, 0.2233, 0.799], ["La", 0.6751, 0.1383, 0.9201], ["O", 0.1317, 0.6182, 0.9846], ["La", 0.1877, 0.0226, 0.8147], ["O", 0.3874, 0.1975, 0.5362], ["La", 0.2465, 0.2716, 0.9342], ["La", 0.2063, 0.405, 0.8321], ["O", 0.1901, 0.8273, 0.765], ["La", 0.5519, 0.2044, 0.5908], ["La", 0.3856, 0.3798, 0.5029], ["O", 0.321, 0.0483, 0.7306], ["O", 0.3851, 0.3842, 0.4323], ["La", 0.3036, 0.0481, 0.4858], ["O", 0.2239, 0.8586, 0.6684], ["O", 0.2637, 0.7403, 0.4659], ["O", 0.3727, 0.8806, 0.9751], ["O", 0.6311, 0.3162, 0.8796], ["O", 0.5981, 0.0697, 0.7099], ["O", 0.9291, 0.5804, 0.9012], ["O", 0.2238, 0.2387, 0.4654], ["La", 0.9209, 0.6153, 0.8321], ["O", 0.0634, 0.4248, 0.7378], ["O", 0.519, 0.6719, 0.6355], ["La", 0.2719, 0.9165, 0.5994], ["O", 0.1885, 0.7181, 0.5877], ["O", 0.1115, 0.9393, 0.8739], ["O", 0.8607, 0.3456, 0.4414], ["O", 0.933, 0.3868, 0.8303], ["O", 0.8621, 0.1189, 0.8834], ["O", 0.3009, 0.5816, 0.6811], ["La", 0.814, 0.5982, 0.4906], ["La", 0.9234, 0.358, 0.9028], ["O", 0.5341, 0.5249, 0.7217], ["O", 0.2093, 0.2235, 0.6619], ["Zn", 0.4458, 0.6703, 0.6928], ["O", 0.6945, 0.529, 0.9504], ["O", 0.4844, 0.9539, 0.459], ["O", 0.0828, 0.9994, 0.617], ["O", 0.1348, 0.6088, 0.8413], ["O", 0.1226, 0.404, 0.8976], ["O", 0.3873, 0.9419, 0.8256], ["Zn", 0.5466, 0.5451, 0.5557], ["La", 0.7522, 0.2126, 0.6893], ["O", 0.522, 0.0279, 0.8948], ["La", 0.4573, 0.1977, 0.8498], ["La", 0.1604, 0.6139, 0.5185], ["La", 0.8629, 0.532, 0.7291], ["O", 0.7059, 0.758, 0.4646], ["O", 0.8659, 0.3644, 0.9748], ["Zn", 0.0113, 0.852, 0.7559], ["La", 0.6833, 0.8009, 0.5844], ["La", 0.4097, 0.1768, 0.6852], ["O", 0.9844, 0.0123, 0.7836], ["La", 0.309, 0.949, 0.9081], ["O", 0.1815, 0.428, 0.6142], ["O", 0.8985, 0.8863, 0.4389], ["O", 0.0309, 0.2378, 0.564], ["O", 0.0008, 0.7942, 0.9501], ["O", 0.6594, 0.1079, 0.8159]]}, "structure_after_r2scan": {"lattice_angstrom": [[11.115, 0.0, 0.0], [0.0, 11.115, 0.0], [0.0, 0.0, 33.528]], "sites_fractional": [["Ga", 0.9973, 0.9866, 0.4119], ["Ga", 0.26, 0.2837, 0.4136], ["Ga", 0.9611, 0.4577, 0.4178], ["Ga", 0.2432, 0.7545, 0.4104], ["Ga", 0.5269, 0.0288, 0.413], ["Ga", 0.7411, 0.2447, 0.4119], ["Ga", 0.5033, 0.481, 0.4175], ["Ga", 0.7634, 0.7938, 0.4164], ["P", 0.1153, 0.3798, 0.3739], ["As", 0.3701, 0.1306, 0.375], ["P", 0.1237, 0.8729, 0.3701], ["As", 0.3846, 0.6275, 0.3758], ["P", 0.6235, 0.3737, 0.3718], ["As", 0.8799, 0.1254, 0.3724], ["P", 0.6285, 0.8864, 0.3719], ["As", 0.8653, 0.6238, 0.3791], ["Ga", 0.0061, 0.2499, 0.331], ["Ga", 0.2484, 0.0024, 0.3312], ["Ga", 0.9986, 0.741, 0.3324], ["Ga", 0.2453, 0.5042, 0.3329], ["Ga", 0.5022, 0.249, 0.3314], ["Ga", 0.7501, 0.0047, 0.3304], ["Ga", 0.5078, 0.7539, 0.3319], ["Ga", 0.7447, 0.5022, 0.3324], ["P", 0.125, 0.125, 0.2901], ["As", 0.375, 0.375, 0.2901], ["P", 0.125, 0.625, 0.2901], ["As", 0.375, 0.875, 0.2901], ["P", 0.625, 0.125, 0.2901], ["As", 0.875, 0.375, 0.2901], ["P", 0.625, 0.625, 0.2901], ["As", 0.875, 0.875, 0.2901], ["Ga", 0.0044, 0.0, 0.2486], ["Ga", 0.2456, 0.25, 0.2486], ["Ga", 0.0044, 0.5, 0.2486], ["Ga", 0.2456, 0.75, 0.2486], ["Ga", 0.5044, 0.0, 0.2486], ["Ga", 0.7456, 0.25, 0.2486], ["Ga", 0.5044, 0.5, 0.2486], ["Ga", 0.7456, 0.75, 0.2486], ["P", 0.125, 0.375, 0.2072], ["As", 0.375, 0.125, 0.2072], ["P", 0.125, 0.875, 0.2072], ["As", 0.375, 0.625, 0.2072], ["P", 0.625, 0.375, 0.2072], ["As", 0.875, 0.125, 0.2072], ["P", 0.625, 0.875, 0.2072], ["As", 0.875, 0.625, 0.2072], ["Ga", 0.0044, 0.25, 0.1658], ["Ga", 0.2456, 0.0, 0.1658], ["Ga", 0.0044, 0.75, 0.1658], ["Ga", 0.2456, 0.5, 0.1658], ["Ga", 0.5044, 0.25, 0.1658], ["Ga", 0.7456, 0.0, 0.1658], ["Ga", 0.5044, 0.75, 0.1658], ["Ga", 0.7456, 0.5, 0.1658], ["P", 0.125, 0.125, 0.1243], ["As", 0.375, 0.375, 0.1243], ["P", 0.125, 0.625, 0.1243], ["As", 0.375, 0.875, 0.1243], ["P", 0.625, 0.125, 0.1243], ["As", 0.875, 0.375, 0.1243], ["P", 0.625, 0.625, 0.1243], ["As", 0.875, 0.875, 0.1243], ["Ga", 0.0071, 0.9994, 0.0838], ["Ga", 0.2423, 0.2506, 0.0826], ["Ga", 0.0028, 0.5013, 0.0807], ["Ga", 0.2524, 0.7441, 0.0828], ["Ga", 0.5042, 0.9995, 0.083], ["Ga", 0.7478, 0.2461, 0.0826], ["Ga", 0.5054, 0.5019, 0.0824], ["Ga", 0.7444, 0.7472, 0.0819], ["P", 0.1236, 0.3709, 0.039], ["As", 0.3703, 0.1226, 0.0426], ["P", 0.1273, 0.8714, 0.0446], ["As", 0.3885, 0.631, 0.0384], ["P", 0.6217, 0.3704, 0.0428], ["As", 0.8807, 0.1199, 0.0413], ["P", 0.6186, 0.869, 0.0412], ["As", 0.8682, 0.6248, 0.0375], ["Ga", 0.9758, 0.2667, 0.9978], ["Ga", 0.2587, 0.9783, 0.0033], ["Ga", 0.0267, 0.7399, 0.0019], ["Ga", 0.2422, 0.5141, 0.0029], ["Ga", 0.5151, 0.2293, 0.003], ["Ga", 0.7356, 0.001, 0.0042], ["Ga", 0.488, 0.7795, 0.9909], ["Ga", 0.7513, 0.4707, 0.9988], ["O", 0.9376, 0.8798, 0.7002], ["O", 0.8703, 0.0915, 0.5003], ["O", 0.6723, 0.5987, 0.5474], ["O", 0.6385, 0.1349, 0.4369], ["La", 0.0242, 0.385, 0.6704], ["O", 0.6368, 0.1265, 0.9883], ["O", 0.9398, 0.6934, 0.5134], ["O", 0.4443, 0.4073, 0.5759], ["La", 0.5696, 0.683, 0.7628], ["O", 0.6909, 0.6681, 0.7028], ["O", 0.9884, 0.5967, 0.6832], ["O", 0.5333, 0.8615, 0.5344], ["O", 0.7826, 0.9513, 0.954], ["Zn", 0.2656, 0.8821, 0.7173], ["La", 0.274, 0.7352, 0.8211], ["La", 0.6024, 0.5046, 0.6574], ["La", 0.4731, 0.7381, 0.4835], ["La", 0.6689, 0.0129, 0.5007], ["La", 0.498, 0.4522, 0.9229], ["La", 0.7823, 0.9768, 0.8233], ["La", 0.0039, 0.7497, 0.6419], ["O", 0.9414, 0.6888, 0.7689], ["La", 0.9824, 0.0039, 0.9261], ["O", 0.8009, 0.7877, 0.6321], ["La", 0.7879, 0.7172, 0.9372], ["O", 0.7903, 0.4147, 0.6692], ["O", 0.3613, 0.3738, 0.8759], ["O", 0.7523, 0.7868, 0.8686], ["Zn", 0.4091, 0.4409, 0.7582], ["O", 0.6639, 0.1348, 0.5553], ["La", 0.0667, 0.0523, 0.6825], ["O", 0.5627, 0.5354, 0.4649], ["O", 0.7791, 0.0625, 0.6477], ["La", 0.2829, 0.5615, 0.6072], ["O", 0.3583, 0.0906, 0.6211], ["La", 0.0011, 0.2518, 0.4898], ["O", 0.1863, 0.0435, 0.9588], ["O", 0.015, 0.2154, 0.9467], ["O", 0.2602, 0.1395, 0.8796], ["La", 0.1317, 0.6187, 0.9141], ["O", 0.5425, 0.296, 0.6536], ["O", 0.306, 0.7384, 0.89], ["La", 0.1732, 0.2379, 0.5879], ["O", 0.943, 0.2079, 0.704], ["O", 0.37, 0.604, 0.5278], ["La", 0.9736, 0.9031, 0.5044], ["O", 0.5616, 0.742, 0.9433], ["O", 0.2961, 0.4735, 0.9528], ["O", 0.48, 0.7025, 0.8247], ["O", 0.4518, 0.3106, 0.7898], ["O", 0.6661, 0.8776, 0.7671], ["O", 0.1686, 0.9537, 0.5328], ["La", 0.5395, 0.808, 0.8771], ["La", 0.4926, 0.9983, 0.7652], ["O", 0.0059, 0.492, 0.4688], ["La", 0.9568, 0.2572, 0.7725], ["O", 0.0828, 0.0337, 0.4556], ["O", 0.4191, 0.7988, 0.7256], ["O", 0.2888, 0.545, 0.7806], ["La", 0.1389, 0.6177, 0.7352], ["La", 0.8587, 0.0856, 0.5835], ["O", 0.7621, 0.3221, 0.7526], ["O", 0.8003, 0.9078, 0.5489], ["O", 0.7123, 0.5536, 0.7929], ["O", 0.4619, 0.2684, 0.9526], ["La", 0.7349, 0.8824, 0.6902], ["La", 0.6683, 0.3532, 0.8115], ["O", 0.1768, 0.4154, 0.5302], ["O", 0.1389, 0.2311, 0.8044], ["La", 0.6627, 0.1267, 0.9192], ["O", 0.125, 0.618, 0.9858], ["La", 0.1585, 0.0292, 0.8146], ["O", 0.349, 0.1834, 0.5357], ["La", 0.2295, 0.2704, 0.9329], ["La", 0.2021, 0.4095, 0.8314], ["O", 0.1619, 0.8286, 0.7637], ["La", 0.5044, 0.2064, 0.5876], ["La", 0.3526, 0.3741, 0.5045], ["O", 0.2839, 0.0526, 0.7299], ["O", 0.3747, 0.3885, 0.4328], ["La", 0.2784, 0.0423, 0.4849], ["O", 0.1846, 0.8688, 0.665], ["O", 0.2426, 0.7498, 0.4634], ["O", 0.3658, 0.8804, 0.9762], ["O", 0.6229, 0.3117, 0.8827], ["O", 0.5608, 0.0793, 0.7079], ["O", 0.9108, 0.5789, 0.9024], ["O", 0.2121, 0.2403, 0.4642], ["La", 0.8887, 0.6167, 0.8326], ["O", 0.0342, 0.4312, 0.7435], ["O", 0.4803, 0.6612, 0.6298], ["La", 0.2403, 0.9182, 0.5975], ["O", 0.1544, 0.7148, 0.5856], ["O", 0.1033, 0.9291, 0.8735], ["O", 0.8449, 0.3463, 0.4402], ["O", 0.8794, 0.3917, 0.8328], ["O", 0.8409, 0.0964, 0.8811], ["O", 0.2486, 0.5963, 0.6757], ["La", 0.7852, 0.583, 0.4882], ["La", 0.9023, 0.3627, 0.9032], ["O", 0.4864, 0.5216, 0.7157], ["O", 0.1754, 0.2279, 0.663], ["Zn", 0.4012, 0.6732, 0.6851], ["O", 0.685, 0.5252, 0.9524], ["O", 0.4644, 0.9548, 0.4575], ["O", 0.0653, 0.033, 0.6121], ["O", 0.1107, 0.6088, 0.8417], ["O", 0.1044, 0.4035, 0.8963], ["O", 0.3569, 0.9545, 0.8241], ["Zn", 0.5163, 0.5442, 0.5528], ["La", 0.7216, 0.2179, 0.6904], ["O", 0.5105, 0.0156, 0.8938], ["La", 0.4395, 0.1881, 0.8496], ["La", 0.1313, 0.6133, 0.5139], ["La", 0.8303, 0.5364, 0.7304], ["O", 0.6924, 0.7608, 0.4648], ["O", 0.8617, 0.3681, 0.9773], ["Zn", 0.9832, 0.8547, 0.7563], ["La", 0.6647, 0.7822, 0.5812], ["La", 0.3755, 0.1797, 0.6842], ["O", 0.9537, 0.0125, 0.7842], ["La", 0.296, 0.9457, 0.9082], ["O", 0.1353, 0.4239, 0.6146], ["O", 0.8902, 0.8818, 0.4359], ["O", 0.992, 0.2325, 0.5577], ["O", 0.9917, 0.7914, 0.9507], ["O", 0.6258, 0.1067, 0.8136]]}, "definitions": "The barrier for holes is the channel's valence edge less the insulator's, and that for electrons is the insulator's conduction edge less the channel's. By our own rule, the glass's valence edge passes over one filled level for every 20 anions, which in oxides usually puts it 0.2 to 0.7 eV under the highest, and with nitrogen can put it further. Its conduction edge passes over up to as many empty levels that are spread over fewer than ten atoms.", "run_times": ["r²SCAN and HSE06 on the channel's crystal in our DFT code (8 atoms): 49 s on 16 vCPUs (AMD EPYC).", "melt, quench and vibrations of the glass with PET-MAD, 6 runs (93 atoms): 1,707 to 2,538 s each on 4 vCPUs (AMD EPYC).", "r²SCAN relaxation of the glass in our DFT code, 6 runs (93 atoms): 210 to 1,555 s each on 16 vCPUs (AMD EPYC, Intel Xeon).", "levels of the glass in our DFT code, once with HSE06 and twice with dielectric-dependent PBE0, 6 runs (93 atoms): 296 to 939 s each on 16 vCPUs (AMD EPYC, Intel Xeon).", "melt and quench of the insulator on the channel with PET-MAD, 10 runs (215 atoms): 622 to 1,944 s each on 16 vCPUs (AMD EPYC, Intel Xeon).", "r²SCAN relaxation of the stack in our DFT code, 10 runs (215 atoms): 263 to 791 s each on 16 vCPUs (AMD EPYC, Intel Xeon)."]}